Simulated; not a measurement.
{"formula": "SiC", "crystal": "3C-SiC", "space_group": "F-43m", "property": "how much a point defect lowers the lattice thermal conductivity", "of": {"defect": "S on C's site", "site": "4c (0.25, 0.25, 0.25)", "charge": 2, "unpaired_electrons": 0, "guest's_distance_from_that_site_in_r²SCAN_Å": 0.0, "masses_amu": {"S": 32.1, "C": 12.0}, "1e20_per_cm3_as_percent_of_the_atoms": 0.1}, "series": ["Defects on C's site in 3C-SiC, at a charge of +2, as scatterers of heat", "S on C's site in 3C-SiC, at each charge, as a scatterer of heat", "S on C's site in different crystals, at a charge of +2, as a scatterer of heat"], "method": {"programs": "VASP 6.6.1 for the forces, phono3py 4.13 for three-phonon scattering and the Boltzmann equation, FourPhonon 1.3 for four-phonon scattering, and our own scripts for the sum over the three lowest branches, isotope scattering (by Tamura's formula), relaxations, force constants and T-matrix", "steps": ["The defect's spin and starting structure were taken from a separate search of ours in VASP, among several structures. By that search's energies in r²SCAN, set against HSE06's band edges, this is its stable charge for Fermi levels from 0 to 2.01 eV above the valence-band top, in a gap of 2.23 eV.", "It was relaxed in r²SCAN in supercells of 64 and 216 sites, and from r²SCAN's structure in HSE06 and in PBEsol in 64, each at that method's own lattice constants, in a uniform background charge. Since one k-point can distort a defect in the small supercell, r²SCAN relaxed it there with 4 symmetric ones, and the force that one alone then leaves was taken out of the other two methods' relaxations. Its distances and stretching constants are given for the large supercell in r²SCAN, and for the small one in the other two.", "In each of those, force constants were calculated for the guest and its first neighbours, and for any far-moved or spin-bearing atoms and their neighbours, by moves of ±0.02 Å, with symmetry used for equivalent atoms. In r²SCAN's small supercell that was done for the nearest 17 atoms, out to about the second neighbours, and every method takes the outer ones' part from there. HSE06 and PBEsol take the change from the small supercell to the large one from r²SCAN. Further out, to about 8 Å, the change in the force constants comes from the defect's strain and the pure crystal's third-order constants.", "Each phonon's rate of scattering is the T-matrix's, which holds to all orders for one defect in an endless crystal (after Mingo and others, 2010). It's averaged over the defect's orientations, multiplied by the concentration, and added to the phonon's other rates. A rate that is given for a frequency is a weighted mean over the phonons within about 12% of it, each scaled to it as the fourth power (or within about 20% and as the square, for the pure crystal's). So near a sharp resonance it can be far from the rate at that very frequency. Mass and bonds interfere, so their separate parts don't add up to the whole. A resonance here is a frequency at which one scattering channel's phase shift rises through an odd multiple of π/2, where that channel scatters as strongly as it can. It may be sharp or very broad, and is counted only if the shift goes on by at least 0.1π before it falls back. The shifts are found with the crystal's spectrum smoothed over about 0.2% of its highest frequency, so a resonance that needs a sharper feature of that spectrum, such as a flat band's edge, isn't counted. In 200 tests on coarser grids of frequencies and wavevectors, 96% gave the same result within 3%. In the others the lowest resonance moved by up to 60%, or was found on only one grid.", "The pure crystal was relaxed in each method, at 0 K and with no thermal expansion. HSE06's was relaxed in r²SCAN with the hybrid's change in the forces and stress added, as found in a supercell of 64 atoms.", "Its harmonic force constants come from moving each atom by ±0.02 Å, in r²SCAN in a supercell of 216 atoms. HSE06's and PBEsol's are those, plus the method's own difference from r²SCAN in 64 atoms. Each supercell has one k-point, away from Γ, and a cutoff of 420 eV. The dipoles' long-range part has VASP's Born charges in PBEsol, and the electronic permittivity in r²SCAN from our DFT code. It's multiplied by 1.02 in HSE06 and 0.92 in PBEsol, as fitted to their distant force constants.", "Its third- and fourth-order constants were fitted to the forces in small, randomly shaken supercells, in r²SCAN and in PBEsol. HSE06 has no fit of its own. It takes r²SCAN's, with the third order multiplied by 1.02, the ratio of the two methods' cubic forces in one shaken supercell.", "The conductivity is the lattice's alone, with three-phonon, four-phonon and natural isotope scattering, and is a mean over directions unless one is named. Relaxation times were summed over a mesh of 29,791 wavevectors, except in the three lowest branches, which our own script summed over 6,000 distinct ones that crowd towards Γ. There the three- and four-phonon rates are interpolated, with the three-phonon ones near Γ calculated on meshes two and four times as fine. For longer waves than were calculated, both are taken to fall as the square of the frequency. What the full solution of the Boltzmann equation adds to the relaxation times' result was taken from a mesh of 9,261 wavevectors, and the tunnelling between branches was added."], "known_error": "This method missed our pass mark against measurements at 300 K. For 11 impurities that give few free carriers, r²SCAN's added thermal resistivity is typically off by a factor of 1.6, either way, where the mark was 1.5. The worst three are off by 2.5 to 3, and the conductivity itself typically by 22%. Of 21 pairs of their samples that differ clearly, 15 are in the right order. A twelfth impurity gave no result. It's much worse for dopants that give free carriers. For five in Si, 3C-SiC and GaN, the measured added resistivity is typically four times r²SCAN's, and can be far more, probably because the carriers' own scattering is left out. So these values aren't those of a crystal with that many free carriers. The change in the force constants is cut off beyond the nearest atoms, in every method alike. Against r²SCAN's own forces for a frozen sound wave, on ten dopants, that put the bonds' part of the scattering off by about 10% in the middle of the acoustic band, and by a typical factor of 1.5 (2.7 at worst) at the lowest frequencies tested, either way. Against published calculations of 12 defects, r²SCAN's added resistivity is within 40% for nine. For three shallow dopants it's about two to four times smaller than theirs, which we haven't explained."}, "results": {"r²SCAN": {"mean_conductivity_at_300_K_without_free_carriers_W_per_m_K": {"pure": 477, "1e17 per cm³": 476, "1e18 per cm³": 470, "1e19 per cm³": 426, "1e20 per cm³": 293, "1e21 per cm³": 148}, "defects_per_cm3_that_lower_it_by": {"a tenth": 9.1e+18, "half": 2.2e+20}, "with_1e20_defects_per_cm3": {"fall_at_300_K_percent": 38, "added_thermal_resistivity_at_300_K_m_K_per_kW": 1.3, "conductivity_at_300_K_with_part_of_the_scattering_W_per_m_K": {"the change of mass alone": 366, "the change of the bonds alone": 345}, "other_conductivities_W_per_m_K": {"at 200 K": {"pure": 921, "with_defects": 494}, "at 400 K": {"pure": 317, "with_defects": 213}, "at 600 K": {"pure": 190, "with_defects": 141}, "with boundaries that limit free paths to 20 nm, at 300 K": {"pure": 37.9, "with_defects": 31.1}, "with boundaries that limit free paths to 100 nm, at 300 K": {"pure": 115, "with_defects": 73.7}, "with boundaries that limit free paths to 1000 nm, at 300 K": {"pure": 282, "with_defects": 151}}, "below_which_half_of_the_heat_is_carried_by_relaxation_times_at_300_K": {"frequency_THz": {"pure": 5.7}, "free_path_nm": {"pure": 470}}, "mean_scattering_rates_of_phonons_at_300_K_per_ns": {"2 THz": {"by_the_defects": 0.061, "by_their_mass_alone": 0.035, "by_their_bonds_alone": 0.026, "in_the_pure_crystal": 1.9}, "3 THz": {"by_the_defects": 0.36, "by_their_mass_alone": 0.19, "by_their_bonds_alone": 0.16, "in_the_pure_crystal": 9.2}, "4 THz": {"by_the_defects": 1.5, "by_their_mass_alone": 0.71, "by_their_bonds_alone": 0.66, "in_the_pure_crystal": 8.1}, "6 THz": {"by_the_defects": 21, "by_their_mass_alone": 5.7, "by_their_bonds_alone": 6.0, "in_the_pure_crystal": 25}, "8 THz": {"by_the_defects": 140, "by_their_mass_alone": 30, "by_their_bonds_alone": 59, "in_the_pure_crystal": 28}, "12 THz": {"by_the_defects": 61, "by_their_mass_alone": 17, "by_their_bonds_alone": 51, "in_the_pure_crystal": 100}}}, "lowest_resonance": "none up to 13 THz, below which over 90% of the pure crystal's heat is carried", "the_guest's_neighbours": [{"to": "4 Si", "distance_Å": 2.18, "stretching_constant_eV_per_Å2": 8.3}], "C's_neighbours_in_the_pure_crystal": [{"to": "4 Si", "distance_Å": 1.89, "stretching_constant_eV_per_Å2": 10.0}], "principal_stiffnesses_against_moving_that_atom_alone_eV_per_Å2": {"S": [19.9, 19.9, 19.9], "C in the pure crystal": [25.4, 25.4, 25.4]}}, "HSE06": {"mean_conductivity_at_300_K_without_free_carriers_W_per_m_K": {"pure": 517, "1e17 per cm³": 516, "1e18 per cm³": 509, "1e19 per cm³": 459, "1e20 per cm³": 308, "1e21 per cm³": 151}, "defects_per_cm3_that_lower_it_by": {"a tenth": 8.6e+18, "half": 1.9e+20}, "with_1e20_defects_per_cm3": {"fall_at_300_K_percent": 41, "added_thermal_resistivity_at_300_K_m_K_per_kW": 1.3, "conductivity_at_300_K_with_part_of_the_scattering_W_per_m_K": {"the change of mass alone": 392, "the change of the bonds alone": 364}, "other_conductivities_W_per_m_K": {"at 200 K": {"pure": 986, "with_defects": 508}, "at 400 K": {"pure": 344, "with_defects": 225}, "at 600 K": {"pure": 207, "with_defects": 150}, "with boundaries that limit free paths to 20 nm, at 300 K": {"pure": 39.1, "with_defects": 31.9}, "with boundaries that limit free paths to 100 nm, at 300 K": {"pure": 121, "with_defects": 76.5}, "with boundaries that limit free paths to 1000 nm, at 300 K": {"pure": 305, "with_defects": 159}}, "below_which_half_of_the_heat_is_carried_by_relaxation_times_at_300_K": {"frequency_THz": {"pure": 5.8}, "free_path_nm": {"pure": 510}}, "mean_scattering_rates_of_phonons_at_300_K_per_ns": {"2 THz": {"by_the_defects": 0.064, "by_their_mass_alone": 0.035, "by_their_bonds_alone": 0.028, "in_the_pure_crystal": 1.9}, "3 THz": {"by_the_defects": 0.38, "by_their_mass_alone": 0.19, "by_their_bonds_alone": 0.17, "in_the_pure_crystal": 8.5}, "4 THz": {"by_the_defects": 1.6, "by_their_mass_alone": 0.72, "by_their_bonds_alone": 0.71, "in_the_pure_crystal": 7.4}, "6 THz": {"by_the_defects": 24, "by_their_mass_alone": 5.8, "by_their_bonds_alone": 6.7, "in_the_pure_crystal": 22}, "8 THz": {"by_the_defects": 140, "by_their_mass_alone": 30, "by_their_bonds_alone": 67, "in_the_pure_crystal": 28}, "12 THz": {"by_the_defects": 62, "by_their_mass_alone": 17, "by_their_bonds_alone": 52, "in_the_pure_crystal": 91}}}, "lowest_resonance": "none up to 13 THz, below which over 90% of the pure crystal's heat is carried", "the_guest's_neighbours": [{"to": "4 Si", "distance_Å": 2.17, "stretching_constant_eV_per_Å2": 9.2}], "C's_neighbours_in_the_pure_crystal": [{"to": "4 Si", "distance_Å": 1.88, "stretching_constant_eV_per_Å2": 10.5}], "principal_stiffnesses_against_moving_that_atom_alone_eV_per_Å2": {"S": [20.4, 20.4, 20.4], "C in the pure crystal": [26.1, 26.1, 26.1]}}, "PBEsol": {"mean_conductivity_at_300_K_without_free_carriers_W_per_m_K": {"pure": 463, "1e17 per cm³": 462, "1e18 per cm³": 456, "1e19 per cm³": 413, "1e20 per cm³": 275, "1e21 per cm³": 133}, "defects_per_cm3_that_lower_it_by": {"a tenth": 9.1e+18, "half": 1.9e+20}, "with_1e20_defects_per_cm3": {"fall_at_300_K_percent": 40, "added_thermal_resistivity_at_300_K_m_K_per_kW": 1.5, "conductivity_at_300_K_with_part_of_the_scattering_W_per_m_K": {"the change of mass alone": 355, "the change of the bonds alone": 327}, "other_conductivities_W_per_m_K": {"at 200 K": {"pure": 892, "with_defects": 456}, "at 400 K": {"pure": 306, "with_defects": 201}, "at 600 K": {"pure": 182, "with_defects": 134}, "with boundaries that limit free paths to 20 nm, at 300 K": {"pure": 37.5, "with_defects": 30.6}, "with boundaries that limit free paths to 100 nm, at 300 K": {"pure": 113, "with_defects": 72.0}, "with boundaries that limit free paths to 1000 nm, at 300 K": {"pure": 279, "with_defects": 147}}, "below_which_half_of_the_heat_is_carried_by_relaxation_times_at_300_K": {"frequency_THz": {"pure": 5.5}, "free_path_nm": {"pure": 510}}, "mean_scattering_rates_of_phonons_at_300_K_per_ns": {"2 THz": {"by_the_defects": 0.076, "by_their_mass_alone": 0.04, "by_their_bonds_alone": 0.034, "in_the_pure_crystal": 2.6}, "3 THz": {"by_the_defects": 0.47, "by_their_mass_alone": 0.23, "by_their_bonds_alone": 0.21, "in_the_pure_crystal": 8.7}, "4 THz": {"by_the_defects": 2.1, "by_their_mass_alone": 0.86, "by_their_bonds_alone": 0.9, "in_the_pure_crystal": 7.2}, "6 THz": {"by_the_defects": 47, "by_their_mass_alone": 7.5, "by_their_bonds_alone": 9.8, "in_the_pure_crystal": 25}, "8 THz": {"by_the_defects": 120, "by_their_mass_alone": 32, "by_their_bonds_alone": 84, "in_the_pure_crystal": 32}, "12 THz": {"by_the_defects": 55, "by_their_mass_alone": 16, "by_their_bonds_alone": 41, "in_the_pure_crystal": 100}}}, "lowest_resonance": "none up to 13 THz, below which over 90% of the pure crystal's heat is carried", "the_guest's_neighbours": [{"to": "4 Si", "distance_Å": 2.18, "stretching_constant_eV_per_Å2": 8.7}], "C's_neighbours_in_the_pure_crystal": [{"to": "4 Si", "distance_Å": 1.89, "stretching_constant_eV_per_Å2": 10.1}], "principal_stiffnesses_against_moving_that_atom_alone_eV_per_Å2": {"S": [18.6, 18.6, 18.6], "C in the pure crystal": [24.3, 24.3, 24.3]}}}, "agreement": "At 300 K, 1e20 of these defects per cm³ lower the mean conductivity by 38% in r²SCAN, 41% in HSE06 and 40% in PBEsol. So the methods agree closely on the added resistivity, whose largest value is 1.12 times the smallest. Beside that of the C that it replaces, the guest's mean stiffness is 21% lower in r²SCAN, 22% lower in HSE06 and 23% lower in PBEsol. In every method the changes of mass and of the bonds scatter about equally. None of them has a resonance in the range that was searched.", "structure": {"host": {"cell_in_Å": {"r²SCAN": {"a": 4.354}, "HSE06": {"a": 4.344}, "PBEsol": {"a": 4.358}}, "sites_in_r²SCAN": [["Si", "4a", 0.0, 0.0, 0.0], ["C", "4c", 0.25, 0.25, 0.25]], "starting_structure": "a measured one from the Crystallography Open Database"}, "the_guest's_place_in_r²SCAN_as_fractions_of_the_cell": [0.25, 0.25, 0.25], "nearby_atoms_in_r²SCAN_in_Å_from_the_guest_with_x_along_a_and_y_in_the_plane_of_a_and_b": [["S", 0.0, 0.0, 0.0], ["Si", -1.26, -1.26, -1.26], ["Si", 1.26, 1.26, -1.26], ["Si", 1.26, -1.26, 1.26], ["Si", -1.26, 1.26, 1.26], ["C", 2.2, 2.2, 0.0], ["C", -2.2, 0.0, -2.2], ["C", 0.0, 2.2, -2.2], ["C", 2.2, 0.0, 2.2], ["C", 2.2, -2.2, 0.0], ["C", 0.0, -2.2, -2.2], ["C", 2.2, 0.0, -2.2], ["C", -2.2, 2.2, 0.0], ["C", 0.0, 2.2, 2.2], ["C", -2.2, -2.2, 0.0], ["C", 0.0, -2.2, 2.2], ["C", -2.2, 0.0, 2.2]]}, "notes": {"on all the methods": ["These values are for this defect alone, spread at random, with no clusters or precipitates. The higher concentrations may be far more than the crystal can dissolve.", "A charged defect comes with free carriers or with other defects that balance its charge, and their own scattering is left out, as is any heat that carriers conduct. For a shallow dopant, the free carriers can scatter more than the dopant does.", "The charge's pull on the ions is included only within the supercell. In 16 tests in r²SCAN, carrying it on to 11 Å by Coulomb's law typically raised the added resistivity by about 10% (from −4 to +21%), so it's probably a little low here, unless other charges screen that pull. The rates at the lowest frequencies typically rose by half, and at most nearly threefold, while some others fell. In 56 more tests it moved the lowest resonance by over 10% in about a tenth, and at most by a factor of two.", "Spin–orbit coupling is left out.", "In r²SCAN, the added resistivity at 1e20 per cm³ changes by 3.8% without the finest mesh of wavevectors, by relaxation times, and by 1.2% if the second neighbours' own force constants come from the strain alone.", "The pure crystal's own force constants and scattering rates were calculated once beforehand, in 93 core-hours, which the runs below leave out.", "VASP prints its BRMIX warning once in a charged cell's first, rough run, since that starts from neutral atoms' density. That one is harmless."]}, "run_times": ["r²SCAN relaxation in VASP, 2 runs (64 to 216 atoms): 238 to 392 s each on 32 vCPUs (Intel Xeon).", "r²SCAN relaxation in VASP (64 atoms): 32 s on 16 vCPUs (AMD EPYC).", "r²SCAN force constants in VASP (64 atoms): 423 s on 16 vCPUs (AMD EPYC).", "the change in the force constants, and the supercell's stability, 4 runs: 2 to 3 s each on 4 vCPUs (AMD EPYC).", "r²SCAN force constants in VASP, 2 runs (216 atoms): 899 to 1,406 s each on 32 vCPUs (AMD EPYC).", "the T-matrix, and the Boltzmann equation in phono3py, 3 runs: 282 to 314 s each on 16 vCPUs (Intel Xeon).", "the scattering's phase shifts, for any resonances, 3 runs: 70 to 105 s each on 16 vCPUs (AMD EPYC).", "HSE06 relaxation in VASP (64 atoms): 125 s on 16 vCPUs (AMD EPYC).", "HSE06 force constants in VASP (64 atoms): 542 s on 16 vCPUs (AMD EPYC).", "PBEsol relaxation in VASP (64 atoms): 32 s on 16 vCPUs (Intel Xeon).", "PBEsol force constants in VASP (64 atoms): 95 s on 16 vCPUs (Intel Xeon)."]}